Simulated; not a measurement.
{"formula": "KAgSrCl4", "space_group": "P2_1/m", "property": "relaxed structure and formation energy", "method": {"name": "r²SCAN+rVV10", "program": "dft"}, "notes": ["A learned potential took the relaxation's first steps, and DFT finished it. No distortion of lower symmetry was looked for, except any that an order of spins or orbitals brings, so the crystal may be unstable against one.", "The hull is built from a list of measured and predicted phases of these elements, in the same method. Most of those were relaxed by a learned potential and then loosely by DFT, which in a few left the potential's cell as it was.", "In our tests the cohesive energies of 22 transition metals missed by 0.4 eV per atom on average, and a compound carries its elements' errors in proportion.", "A label such as Cl1 counts that element's sites, in the structure's order.", "The formation energy is relative to bcc K, fcc Ag, fcc Sr (ferromagnetic in r²SCAN+rVV10, unlike the real metal; the moments lower that metal by about 8 meV per Sr atom) and Cl₂ molecules.", "Our list of phases has no other structure of this formula, so none was compared.", "r²SCAN+rVV10 puts Cu's and Ag's filled d levels too high, so such a compound's gap is typically 1 to 2 eV too narrow, and can close."], "values": {"formation_energy_eV_per_atom": -2.03, "energy_above_hull_meV_per_atom": 81, "cohesive_energy_eV_per_atom": 3.64, "band_gap_eV": 3.74, "gap_is_direct": false, "least_direct_gap_eV": 3.83, "density_g_per_cm3": 3.23, "volume_Å3_per_atom": 27.64, "magnetic_order": "none", "dimensions_of_bonding": 3, "is_polar": false, "nearest_neighbours_Å": {"Ag–Cl": 2.45, "Sr–Cl": 2.9, "K–Cl": 3.0}, "neighbours": {"K": "8 Cl at 3.00 to 3.74 Å and 1 Ag at 3.71 Å", "Ag": "4 Cl (1 at 2.45, 1 at 2.55 and 2 at 2.57 Å) [AgCl₄ tetrahedron, angles 88 to 121°]", "Sr": "8 Cl (6 at 2.90 to 2.99 and 2 at 3.77 Å) and 1 Ag at 3.47 Å", "Cl1": "1 Ag at 2.55 Å, 3 Sr (1 at 2.90 and 2 at 3.77 Å) and 1 K at 3.00 Å", "Cl2": "1 Ag at 2.45 Å, 1 Sr at 2.91 Å and 3 K (1 at 3.04 and 2 at 3.74 Å)", "Cl3": "1 Ag at 2.57 Å, 2 Sr at 2.94 and 2.99 Å and 2 K at 3.23 and 3.38 Å"}, "lowest_mixture_of_other_formulas": [{"formula": "KSr2Cl5", "space_group": "P2_1/c", "share_of_atoms": 0.571, "formation_energy_eV_per_atom": -2.785, "structure_is_from": "the Materials Project"}, {"formula": "AgCl", "space_group": "Fm-3m", "share_of_atoms": 0.286, "formation_energy_eV_per_atom": -0.673, "structure_is_from": "the Materials Project"}, {"formula": "KCl", "space_group": "Fm-3m", "share_of_atoms": 0.143, "formation_energy_eV_per_atom": -2.288, "structure_is_from": "the Materials Project"}], "energy_above_that_mixture_meV_per_atom": 81}, "structure": {"cell": {"a": 7.021, "b": 6.834, "c": 8.517, "beta": 108.76}, "sites": [["K", "2e", 0.2258, 0.25, 0.0528], ["Ag", "2e", 0.7518, 0.25, 0.6969], ["Sr", "2e", 0.2296, 0.25, 0.5586], ["Cl", "2e", 0.5322, 0.25, 0.393], ["Cl", "2e", 0.544, 0.25, 0.88], ["Cl", "4f", 0.0238, 0.5115, 0.7258]], "relaxed_in": "r²SCAN+rVV10", "before_relaxation": {"source": "a calculated one from the Alexandria database", "space_group": "P2_1/m", "cell": {"a": 7.202, "b": 7.129, "c": 8.788, "beta": 108.52}, "sites": [["K", "2e", 0.2431, 0.25, 0.0526], ["Ag", "2e", 0.7528, 0.25, 0.6884], ["Sr", "2e", 0.2191, 0.25, 0.554], ["Cl", "2e", 0.5145, 0.25, 0.3959], ["Cl", "2e", 0.5324, 0.25, 0.8607], ["Cl", "4f", 0.0173, 0.5079, 0.7196]]}}, "notes_on_the_results": {"notes": ["Through its 4 Cl, Ag shares edges with 4 Sr. Through its 8 Cl, Sr shares edges with 4 Ag and 4 Sr, and corners with 2 Sr. That count leaves out K.", "No moments survive from a start with parallel spins.", "The band gap is indirect, from a point near k = (0.35, 0, 0.35) to Γ. The least direct gap lies at Γ. Here k is in the reciprocal axes of the conventional cell."], "on_the_method": {"known_error": "On compounds with a large volume per atom in our tests, it missed measured formation enthalpies by 0.06 eV per atom and volumes by 1.7% on average. Its competing phases and elements may have used any of our builds. Put on one zero, their energies agreed within 0.13 meV per atom in nine of ten, but about one magnetic run in fifty ended in another state."}}, "run_times": {"relaxation_and_ground_state": ["The learned potential PET-MAD, first guess at the structure, which DFT may not use (14 atoms): 11 s on 4 vCPUs (AMD EPYC).", "r²SCAN+rVV10 single point (14 atoms, 24 k-points, spin-polarised): 24 s on 4 vCPUs (Intel Xeon).", "r²SCAN+rVV10 single point (14 atoms, 96 k-points): 13 s on 16 vCPUs (Intel Xeon).", "r²SCAN+rVV10 relaxation (14 atoms, 24 k-points, 6 steps): 18 s on 16 vCPUs (Intel Xeon).", "r²SCAN+rVV10 single point with band energies, 2 runs (14 atoms, 24 k-points): 8 s (bands at 37 k-points) and 13 s (bands at 84 k-points) on 16 vCPUs (Intel Xeon).", "Together these used 16 vCPU-minutes."]}}